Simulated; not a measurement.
{"material": "amorphous Si₀.₉Al₀.₁O₁.₄₂N₀.₃₅ on Si₃Ge", "family": "amorphous insulators on silicon, germanium and other cubic channels", "design": {"channel": "Si3Ge", "host": "Si", "guest": "Al", "share": 0.1, "nitrogen": 0.2}, "what": "one cell of amorphous Si₀.₉Al₀.₁O₁.₄₂N₀.₃₅", "formula": "Al4N16O60Si39", "method": "Quenched from the melt with the learned potential PET-MAD, which also gave the vibrations, and relaxed with its cell in r²SCAN (our DFT code). The gap with vibrations is from one snapshot, so its difference from the gap at rest is noisy. A gap is at Γ. It passes over one filled level for every 20 anions, and up to as many empty ones that are spread over fewer than ten atoms. The optical permittivity is from r²SCAN in VASP.", "check_against_measurements": {"summary": "This method failed its check, against internal photoemission from one group on 12 channels and photoemission from seven groups on silicon. Between channels, a change in the insulator's conduction edge over the channel's valence edge was 0.68 eV off (root mean square), where 0.5 was allowed and predicting no change gives 0.70. A change of insulator was 0.69 eV off for electrons, against 0.64, and 0.87 for holes, against 0.92. Without silica, both were about twice as far off as predicting no change. Against internal photoemission, the conduction edges of insulators other than silica lay 0.5 eV too low on silicon, on average, and 0.5 eV too high on germanium. Barriers for holes were 0.7 eV too high on average, and Al₂O₃'s and HfO₂'s on silicon 0.9 to 2.3 eV too high. Nine of the alloy channels weren't compared, SiGe among them. The channel's gap, which the barrier for electrons subtracts, is unchecked, as are the density, the permittivity and the bonds.", "properties": {}}, "caveats": ["By our own rule, a cell is partly crystallised if its cations' strongest Bragg peak is over half a perfect crystal's. Glassy ones have 0.15 to 0.4 of it, and some lie between.", "The hybrid's gaps of these glasses can miss those of real films by about 2 eV either way. Silica's is 9.9 eV against a measured 8.9 (Afanas'ev and Stesmans, 2000)."], "quench_ps": 13.8, "partly_crystallised": false, "density_g_cm3": 2.406, "optical_permittivity_zz": 2.486, "gap_ev": {"r2scan": 4.766, "hse06": 5.78, "dielectric_dependent_pbe0": 7.97, "dielectric_dependent_pbe0_with_vibrations": 7.662}, "cations": {"Al": {"anions_around": 3.75, "median_bond_angstrom": 1.742}, "Si": {"anions_around": 4.0, "median_bond_angstrom": 1.634}}, "largest_force_left_ev_angstrom": 0.05, "structure_from_learned_potential": {"lattice_angstrom": [[11.808, 0.0, 0.0], [0.0, 11.808, 0.0], [0.0, 0.0, 11.808]], "sites_fractional": [["O", 0.6117, 0.4647, 0.4099], ["Si", 0.2192, 0.2554, 0.0456], ["Si", 0.8507, 0.046, 0.6566], ["Al", 0.9497, 0.4047, 0.7149], ["Si", 0.7801, 0.9494, 0.8785], ["O", 0.8244, 0.7188, 0.784], ["O", 0.8735, 0.5639, 0.9315], ["O", 0.3794, 0.242, 0.7118], ["O", 0.7602, 0.0398, 0.5478], ["Si", 0.0368, 0.9748, 0.5144], ["N", 0.4707, 0.3856, 0.8133], ["Si", 0.5282, 0.5205, 0.5019], ["O", 0.8119, 0.4538, 0.1234], ["N", 0.4354, 0.3357, 0.3341], ["Si", 0.7738, 0.3297, 0.1653], ["Si", 0.1658, 0.6407, 0.9162], ["O", 0.533, 0.9461, 0.2404], ["Si", 0.1247, 0.1583, 0.3526], ["N", 0.4546, 0.4092, 0.5644], ["Si", 0.0494, 0.5768, 0.6071], ["O", 0.5479, 0.0461, 0.456], ["N", 0.6153, 0.2545, 0.641], ["N", 0.2508, 0.3102, 0.9101], ["O", 0.0298, 0.995, 0.9926], ["O", 0.8889, 0.717, 0.3338], ["N", 0.925, 0.9046, 0.453], ["Si", 0.5642, 0.4042, 0.2958], ["O", 0.1717, 0.6553, 0.6403], ["Si", 0.3907, 0.727, 0.4738], ["N", 0.0178, 0.6801, 0.5123], ["O", 0.2482, 0.3917, 0.4725], ["O", 0.0484, 0.7008, 0.8676], ["Si", 0.4987, 0.3309, 0.6768], ["O", 0.2557, 0.8353, 0.7422], ["O", 0.8716, 0.0714, 0.1232], ["O", 0.1856, 0.9058, 0.1079], ["O", 0.8864, 0.6623, 0.1233], ["O", 0.6488, 0.91, 0.879], ["Si", 0.8072, 0.9879, 0.4167], ["Si", 0.3027, 0.9561, 0.7843], ["O", 0.8066, 0.3765, 0.7203], ["O", 0.0966, 0.3202, 0.0435], ["Si", 0.9059, 0.1413, 0.2391], ["Si", 0.1329, 0.3372, 0.5256], ["Si", 0.9049, 0.7603, 0.4637], ["O", 0.2256, 0.9901, 0.8912], ["Al", 0.6166, 0.1056, 0.5724], ["Si", 0.164, 0.0008, 0.0139], ["Si", 0.5406, 0.685, 0.6782], ["O", 0.7362, 0.2553, 0.0582], ["O", 0.3128, 0.3004, 0.1347], ["O", 0.0755, 0.2666, 0.4235], ["O", 0.807, 0.7497, 0.5625], ["Si", 0.3759, 0.2813, 0.8513], ["O", 0.4147, 0.1645, 0.9098], ["N", 0.2564, 0.7463, 0.4446], ["Si", 0.5541, 0.5964, 0.1048], ["Si", 0.363, 0.2412, 0.2484], ["O", 0.3613, 0.2026, 0.5115], ["O", 0.8198, 0.1649, 0.7117], ["O", 0.789, 0.0804, 0.9152], ["O", 0.4602, 0.5562, 0.0137], ["Si", 0.81, 0.5713, 0.0562], ["Si", 0.9515, 0.7419, 0.2127], ["O", 0.5872, 0.0324, 0.6945], ["Si", 0.6945, 0.1657, 0.968], ["Si", 0.3749, 0.3367, 0.4661], ["N", 0.8219, 0.9295, 0.7376], ["O", 0.173, 0.2408, 0.6213], ["O", 0.9799, 0.054, 0.6124], ["O", 0.0458, 0.1317, 0.2461], ["O", 0.3158, 0.7674, 0.2109], ["O", 0.2766, 0.6338, 0.8266], ["Si", 0.9219, 0.9574, 0.0693], ["O", 0.5997, 0.5919, 0.5945], ["Si", 0.5652, 0.9306, 0.3857], ["Si", 0.5698, 0.9198, 0.7655], ["N", 0.4792, 0.8176, 0.4011], ["O", 0.6655, 0.3243, 0.2507], ["O", 0.8456, 0.8842, 0.979], ["O", 0.5272, 0.6322, 0.8013], ["O", 0.2081, 0.7035, 0.0262], ["Si", 0.9258, 0.6445, 0.8352], ["O", 0.6683, 0.2456, 0.8579], ["Si", 0.2884, 0.7075, 0.7097], ["Al", 0.4733, 0.5245, 0.8761], ["O", 0.4378, 0.5994, 0.4363], ["Si", 0.4656, 0.0409, 0.9446], ["N", 0.4405, 0.947, 0.8324], ["Si", 0.1188, 0.3772, 0.9181], ["O", 0.8856, 0.2758, 0.2177], ["O", 0.2854, 0.0472, 0.6791], ["N", 0.8342, 0.101, 0.3486], ["O", 0.9645, 0.5643, 0.7233], ["Si", 0.7692, 0.7999, 0.6857], ["O", 0.089, 0.7241, 0.2124], ["O", 0.1323, 0.5114, 0.935], ["Si", 0.2907, 0.1718, 0.6255], ["O", 0.6777, 0.6009, 0.0396], ["O", 0.254, 0.1852, 0.3116], ["O", 0.2064, 0.1219, 0.061], ["N", 0.4061, 0.7115, 0.6271], ["Si", 0.728, 0.2651, 0.7346], ["O", 0.5455, 0.4975, 0.1998], ["N", 0.0491, 0.435, 0.5894], ["Al", 0.4525, 0.796, 0.2455], ["O", 0.4098, 0.9878, 0.0609], ["O", 0.0284, 0.3491, 0.8236], ["Si", 0.5069, 0.0451, 0.1437], ["O", 0.939, 0.8726, 0.175], ["O", 0.4581, 0.1495, 0.2146], ["O", 0.1232, 0.0506, 0.4392], ["Si", 0.146, 0.753, 0.5205], ["O", 0.7013, 0.9031, 0.3855], ["O", 0.5386, 0.7173, 0.161], ["Si", 0.2002, 0.7744, 0.145], ["N", 0.5853, 0.0838, 0.0235], ["O", 0.1112, 0.8757, 0.5721], ["N", 0.6214, 0.8047, 0.6873]]}, "structure_after_r2scan": {"lattice_angstrom": [[11.598, -0.278, 0.313], [-0.278, 11.915, -0.066], [0.313, -0.066, 11.939]], "sites_fractional": [["O", 0.6273, 0.4641, 0.4057], ["Si", 0.2227, 0.2649, 0.048], ["Si", 0.8549, 0.0362, 0.6546], ["Al", 0.9576, 0.4047, 0.7269], ["Si", 0.7769, 0.9506, 0.8825], ["O", 0.8191, 0.7159, 0.7882], ["O", 0.869, 0.5592, 0.929], ["O", 0.3791, 0.2445, 0.7123], ["O", 0.7645, 0.0189, 0.5505], ["Si", 0.0426, 0.9657, 0.5025], ["N", 0.4899, 0.3803, 0.8083], ["Si", 0.5419, 0.5181, 0.5012], ["O", 0.8176, 0.454, 0.123], ["N", 0.4396, 0.3367, 0.3348], ["Si", 0.777, 0.3278, 0.1572], ["Si", 0.1586, 0.6519, 0.9205], ["O", 0.5316, 0.9492, 0.235], ["Si", 0.1194, 0.1627, 0.3514], ["N", 0.4671, 0.4029, 0.5629], ["Si", 0.0458, 0.5756, 0.6042], ["O", 0.5557, 0.0427, 0.4526], ["N", 0.6238, 0.2458, 0.6359], ["N", 0.2597, 0.3234, 0.9149], ["O", 0.016, 0.0004, 0.0014], ["O", 0.8766, 0.7081, 0.3367], ["N", 0.9291, 0.8947, 0.4442], ["Si", 0.5707, 0.4067, 0.2953], ["O", 0.1647, 0.6618, 0.6362], ["Si", 0.3978, 0.7153, 0.4699], ["N", 0.0148, 0.6722, 0.5064], ["O", 0.2555, 0.3887, 0.4792], ["O", 0.0416, 0.7035, 0.8708], ["Si", 0.5099, 0.3262, 0.6715], ["O", 0.2532, 0.8424, 0.7305], ["O", 0.8548, 0.0677, 0.1383], ["O", 0.1713, 0.9215, 0.1121], ["O", 0.8956, 0.6605, 0.1207], ["O", 0.6401, 0.9169, 0.8807], ["Si", 0.8149, 0.9809, 0.4159], ["Si", 0.2962, 0.9601, 0.7848], ["O", 0.8128, 0.3681, 0.7282], ["O", 0.1011, 0.3296, 0.0525], ["Si", 0.9032, 0.1441, 0.2442], ["Si", 0.1339, 0.3345, 0.532], ["Si", 0.903, 0.7521, 0.4634], ["O", 0.213, 0.9874, 0.8923], ["Al", 0.6243, 0.0969, 0.5691], ["Si", 0.1527, 0.0094, 0.0156], ["Si", 0.5349, 0.6825, 0.6779], ["O", 0.7485, 0.26, 0.0446], ["O", 0.3217, 0.3019, 0.1341], ["O", 0.0726, 0.2631, 0.4337], ["O", 0.8071, 0.7476, 0.5698], ["Si", 0.3829, 0.2827, 0.8508], ["O", 0.411, 0.1667, 0.9096], ["N", 0.2636, 0.7135, 0.4335], ["Si", 0.5538, 0.5934, 0.1087], ["Si", 0.3665, 0.2457, 0.2469], ["O", 0.361, 0.2007, 0.5139], ["O", 0.8255, 0.1578, 0.7018], ["O", 0.797, 0.0813, 0.9158], ["O", 0.4711, 0.5392, 0.0155], ["Si", 0.8144, 0.5699, 0.0581], ["Si", 0.9426, 0.744, 0.2165], ["O", 0.5871, 0.0262, 0.6905], ["Si", 0.6986, 0.1649, 0.9641], ["Si", 0.3806, 0.3329, 0.4688], ["N", 0.824, 0.926, 0.7433], ["O", 0.1687, 0.241, 0.6274], ["O", 0.988, 0.0382, 0.6077], ["O", 0.0462, 0.1446, 0.2419], ["O", 0.309, 0.7936, 0.2052], ["O", 0.2639, 0.6479, 0.8228], ["Si", 0.9038, 0.9566, 0.0782], ["O", 0.6044, 0.5931, 0.5964], ["Si", 0.5689, 0.9305, 0.3777], ["Si", 0.5654, 0.9198, 0.7682], ["N", 0.4797, 0.8161, 0.3946], ["O", 0.6605, 0.3217, 0.2385], ["O", 0.8269, 0.8865, 0.987], ["O", 0.512, 0.6287, 0.7988], ["O", 0.1987, 0.7239, 0.025], ["Si", 0.9199, 0.6446, 0.8342], ["O", 0.6667, 0.2295, 0.8519], ["Si", 0.2812, 0.7137, 0.7051], ["Al", 0.4928, 0.5145, 0.8779], ["O", 0.4562, 0.5941, 0.4369], ["Si", 0.4591, 0.046, 0.9462], ["N", 0.4326, 0.9517, 0.8352], ["Si", 0.1259, 0.3891, 0.9289], ["O", 0.8794, 0.2738, 0.2169], ["O", 0.2784, 0.0522, 0.685], ["N", 0.8483, 0.1029, 0.3654], ["O", 0.9605, 0.565, 0.7237], ["Si", 0.7677, 0.7968, 0.6934], ["O", 0.0822, 0.7405, 0.2206], ["O", 0.1333, 0.5226, 0.9518], ["Si", 0.2865, 0.1742, 0.6301], ["O", 0.6838, 0.6047, 0.0477], ["O", 0.2527, 0.1939, 0.3132], ["O", 0.2015, 0.132, 0.0527], ["N", 0.4045, 0.7087, 0.6223], ["Si", 0.7324, 0.2542, 0.7302], ["O", 0.5505, 0.5019, 0.2071], ["N", 0.0527, 0.4344, 0.5952], ["Al", 0.447, 0.8, 0.2434], ["O", 0.3989, 0.9934, 0.0637], ["O", 0.0372, 0.3615, 0.8342], ["Si", 0.5012, 0.0466, 0.1425], ["O", 0.9185, 0.8704, 0.1793], ["O", 0.457, 0.1501, 0.2163], ["O", 0.1229, 0.0491, 0.424], ["Si", 0.1504, 0.7433, 0.5056], ["O", 0.7061, 0.903, 0.3714], ["O", 0.5245, 0.713, 0.158], ["Si", 0.1929, 0.7933, 0.1441], ["N", 0.5816, 0.0879, 0.0215], ["O", 0.1248, 0.8707, 0.5449], ["N", 0.6184, 0.8024, 0.6954]]}, "run_times": ["r²SCAN and HSE06 on the channel's crystal in our DFT code (8 atoms): 120 s on 16 vCPUs (Intel Xeon).", "melt, quench and vibrations of the glass with PET-MAD, 6 runs (119 atoms): 1,418 to 2,712 s each on 4 vCPUs (AMD EPYC, Intel Xeon).", "r²SCAN relaxation of the glass in our DFT code, 6 runs (119 atoms): 96 to 355 s each on 16 vCPUs (AMD EPYC, Intel Xeon).", "levels of the glass in our DFT code, once with HSE06 and twice with dielectric-dependent PBE0, 6 runs (119 atoms): 161 to 348 s each on 16 vCPUs (AMD EPYC, Intel Xeon).", "melt and quench of the insulator on the channel with PET-MAD, 10 runs (241 atoms): 651 to 1,617 s each on 16 vCPUs (AMD EPYC, Intel Xeon).", "r²SCAN relaxation of the stack in our DFT code, 10 runs (241 atoms): 133 to 693 s each on 16 vCPUs (Intel Xeon)."]}